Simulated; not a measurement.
{"formula": "Ca6Sn2NS", "space_group": "Fm-3m", "property": "Mössbauer parameters", "of": {"nucleus": "119Sn"}, "method": {"name": "r²SCAN+rVV10", "program": "dft", "known_error": "In our tests its isomer shifts missed 27 measured ones by 0.12 mm/s on average, and its splittings were typically a quarter off, and too large for tin(II)."}, "notes": ["The parameters are for atoms at rest. Velocities are for the γ ray of 23.87 keV.", "The isomer shift is against CaSnO₃ or SnO₂, from the density at the nucleus by a straight line that is fitted to the measured shifts of 27 sites. How well it ranks similar crystals hasn't been tested.", "The values leave out spin–orbit coupling."], "values": {"sites": {"Sn": {"isomer_shift_mm_per_s": 1.85, "quadrupole_splitting_mm_per_s": 0}}}, "structure": {"cell": {"a": 10.122}, "sites": [["Ca", "24e", 0.2346, 0, 0], ["Sn", "8c", 0.25, 0.25, 0.25], ["N", "4a", 0, 0, 0], ["S", "4b", 0.5, 0.5, 0.5]], "relaxed_in": "r²SCAN+rVV10", "starting_structure": "a calculated one from the Alexandria database"}, "ground_state": {"method": "r²SCAN+rVV10", "program": "dft", "energy_above_hull_meV_per_atom": 29, "magnetic_order": "none"}, "notes_on_the_results": {"notes": ["By Löwdin's projections, Sn's valence shell holds 1.49 s and 3.50 p electrons. These counts move charge from anions to cations, so they compare only between sites with like neighbours, and to about 0.03 electron. In a few test crystals an s electron was worth about +3.6 mm/s of shift, and a p electron −0.4."]}, "run_times": {"this_property": ["r²SCAN+rVV10 single point with electric field gradients (10 atoms, 12×12×12 k-mesh): 11 s on 16 vCPUs (AMD EPYC).", "r²SCAN+rVV10 single point with electric field gradients (10 atoms, 9×9×9 k-mesh): 20 s on 4 vCPUs (AMD EPYC).", "r²SCAN+rVV10 single point (10 atoms, 7×7×7 k-mesh): 17 s on 4 vCPUs (AMD EPYC).", "Together these used 5.4 vCPU-minutes."]}}